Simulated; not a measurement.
{"material": "Ir on β-Ga₂O₃(001)", "family": "contacts to zinc oxide and gallium oxide", "design": {"semiconductor": "beta-Ga2O3", "face": "(001)", "contact": "Ir"}, "name": "Ir on β-Ga₂O₃(001)", "semiconductor": "beta-Ga2O3", "semiconductor_face": "(001)", "contact": "Ir", "contact_structure": "fcc", "contact_space_group": "Fm-3m", "spin": "none, so any magnetic order is left out", "terminating_element": null, "segregated_element": null, "method": "Periodic cells of alternating semiconductor and contact, each with two interfaces and its own orientation of the contact, which takes the strain. The learned potential PET-MAD chose each cell's endings and arrangement. The DFT code then relaxed all but the semiconductor's middle in r²SCAN (PAW, 480 eV). A barrier joins r²SCAN's Fermi level to the bulk's HSE06 band edges through the electrostatic potential in that middle. It and the interface energy are means of the cell's two interfaces. The interface energy is against the bulk semiconductor and the strained contact, whose strain energy is the learned potential's, at the chemical potentials given, which are in the middle of any range that is left free, and against the pure element for any added atoms. That with no reservoir has each cell at the potentials that favour it least, of those that the two crystals allow. A relaxation has settled once its forces are under 0.12 eV/Å and the next step promises under 0.03 eV, or once they are under 0.35 eV/Å and two steps have gained under 0.03 eV.", "check_against_measurements": {"summary": "This method failed its comparison with measurements on such contacts. Against published electron barriers of 28 contacts on ZnO and β-Ga₂O₃, it was 0.57 eV off (root mean square), and 0.28 eV too low on average. The difference between two contacts was 0.75 eV off, which is worse than the 0.25 eV of predicting none, as it makes barriers vary with the metal far more than measured ones do. Compounds and interface energies are unchecked. That comparison came before the search was made to favour stoichiometric faces, and a rerun of most of its cases was still worse than predicting none. The calculated gaps of ZnO and β-Ga₂O₃ are only 2.50 and 4.19 eV, against a measured 3.35 (as quoted in Allen's thesis, University of Canterbury, 2008) and 4.88 (as quoted by Mock et al., Physical Review B 96, 245205, 2017), so hole barriers are probably too low. So these values are this method's, and aren't known to be a real contact's.", "properties": {}}, "notes": ["every interface is clean and at 0 K; the search lets the outer 3 to 4 Å of each crystal mix, which for a reactive metal can take up most or all of the contact, as that may be only 11 Å thick", "the search is short and can miss the lowest arrangement, and the barriers have no image lowering or band bending", "the k-mesh is shifted to leave out the zone's centre, so states at a band's very edge aren't sampled; a negative barrier means that the Fermi level lies in the band, and its size is rough", "in choosing the cells, any more or less O than a stoichiometric face has was priced at whichever end of the semiconductor's range of chemical potentials favours it least"], "caution": "Some of these results are doubtful; see the notes after them.", "electron_barrier_eV": 1.36, "hole_barrier_eV": 2.83, "hse06_band_gap_eV": 4.19, "interface_energy_J_per_m2": 2.71, "interface_energy_with_no_reservoir_J_per_m2": 2.71, "values_are": "means over the cells", "cells_without_a_result": 0, "barrier_standard_error_eV": 0.16, "barrier_standard_error_is": "from the 0.27 eV by which such a contact's cells usually scatter", "chemical_potentials_against_the_elements_eV": {"Ga": -2.61, "O": -1.74, "Ir": 0.0}, "cells": [{"contact_face": "(100)", "contact_strains_percent": [0.8, -0.0], "area_angstrom2": 74.5, "formula": "Ga64Ir68O96", "electron_barrier_eV": 1.28, "hole_barrier_eV": 2.91, "interface_energy_J_per_m2": 2.84, "k_mesh": [4, 2, 1], "largest_force_eV_per_angstrom": 0.05, "relaxation_settled": true, "thickest_mixed_layer_angstrom": 0.0, "contact_atoms": 68, "contact_atoms_over_3.6_angstrom_from_the_semiconductors": 50, "structure_from_the_learned_potential": {"lattice_angstrom": [[-6.077, 0.0, 0.0], [0.0, -12.256, 0.0], [1.233, 4.091, 36.389]], "species": ["Ir", "Ir", "Ir", "Ir", "Ir", "Ir", "Ir", "Ir", "Ir", "Ir", "Ir", "Ir", "Ir", "Ir", "Ir", "Ir", "Ir", "Ir", "Ir", "O", "O", "O", "O", "Ga", "Ga", "Ga", "Ga", "O", "O", "O", "O", "Ga", "Ga", "Ga", "Ga", "O", "O", "O", "O", "O", "O", "O", "O", "Ga", "Ga", "Ga", "Ga", "O", "O", "O", "O", "Ga", "Ga", "Ga", "Ga", "O", "O", "O", "O", "O", "O", "O", "O", "Ga", "Ga", "Ga", "Ga", "O", "O", "O", "O", "Ga", "Ga", "Ga", "Ga", "O", "O", "O", "O", "O", "O", "O", "O", "Ga", "Ga", "Ga", "Ga", "O", "O", "O", "O", "Ga", "Ga", "Ga", "Ga", "O", "O", "O", "O", "O", "O", "O", "O", "Ga", "Ga", "Ga", "Ga", "O", "O", "O", "O", "Ga", "Ga", "Ga", "Ga", "O", "O", "O", "O", "O", "O", "O", "O", "Ga", "Ga", "Ga", "Ga", "O", "O", "O", "O", "Ga", "Ga", "Ga", "Ga", "O", "O", "O", "O", "O", "O", "O", "O", "Ga", "Ga", "Ga", "Ga", "O", "O", "O", "O", "Ga", "Ga", "Ga", "Ga", "O", "O", "O", "O", "O", "O", "O", "O", "Ga", "Ga", "Ga", "Ga", "O", "O", "O", "O", "Ga", "Ga", "Ga", "Ga", "O", "O", "O", "O", "Ir", "Ir", "Ir", "Ir", "Ir", "Ir", "Ir", "Ir", "Ir", "Ir", "Ir", "Ir", "Ir", "Ir", "Ir", "Ir", "Ir", "Ir", "Ir", "Ir", "Ir", "Ir", "Ir", "Ir", "Ir", "Ir", "Ir", "Ir", "Ir", "Ir", "Ir", "Ir", "Ir", "Ir", "Ir", "Ir", "Ir", "Ir", "Ir", "Ir", "Ir", "Ir", "Ir", "Ir", "Ir", "Ir", "Ir", "Ir", "Ir"], "cartesian_positions_angstrom": [[-2.774, -11.395, -14.366], [-5.22, -0.341, -14.37], [-1.592, -1.548, -14.346], [-0.253, -4.093, -14.349], [-1.524, -7.691, -14.352], [-0.284, -10.178, -14.331], [-5.105, -6.471, -14.307], [-3.969, -2.852, -14.306], [-3.953, -8.934, -14.323], [-2.733, -5.269, -14.305], [-5.866, -2.224, -12.598], [-2.115, -3.409, -12.567], [-2.1, -9.526, -12.568], [-0.841, -5.873, -12.549], [-0.998, -11.986, -12.509], [-4.545, -10.801, -12.485], [-5.71, -8.325, -12.476], [-3.28, -7.11, -12.412], [-3.513, -1.16, -12.303], [-4.269, -12.048, -10.843], [-3.189, -6.043, -10.709], [-0.182, -5.839, -10.695], [-1.346, -12.077, -10.568], [-4.536, -8.859, -10.243], [-3.145, -2.666, -10.246], [-0.061, -2.75, -10.208], [-1.412, -8.919, -10.198], [-4.605, -3.754, -9.849], [-1.634, -3.715, -9.844], [-3.004, -9.837, -9.741], [-5.988, -9.915, -9.664], [-4.661, -5.65, -9.524], [-1.639, -5.639, -9.47], [-2.934, -11.734, -9.435], [-6.013, -11.775, -9.346], [-1.526, -7.561, -8.882], [-4.601, -7.538, -8.86], [-3.025, -1.394, -8.84], [-6.029, -1.429, -8.839], [-0.039, -5.494, -8.126], [-3.071, -5.508, -8.127], [-4.514, -11.639, -8.101], [-1.495, -11.638, -8.039], [-0.019, -7.401, -7.436], [-3.067, -7.41, -7.436], [-4.53, -1.31, -7.411], [-1.508, -1.297, -7.398], [-4.544, -3.205, -7.106], [-1.509, -3.199, -7.12], [-3.051, -9.305, -7.081], [-0.01, -9.298, -7.052], [-3.027, -4.188, -6.795], [-6.067, -4.185, -6.792], [-4.568, -10.287, -6.783], [-1.529, -10.273, -6.758], [-4.573, -7.032, -6.272], [-3.028, -0.929, -6.264], [-1.539, -7.044, -6.28], [0.02, -0.932, -6.272], [-4.558, -10.791, -5.029], [-3.035, -4.65, -5.031], [-1.522, -10.79, -5.015], [0.0, -4.651, -5.029], [-4.557, -7.505, -4.484], [-3.038, -1.377, -4.484], [-1.519, -7.505, -4.484], [0.0, -1.377, -4.484], [-4.557, -2.371, -4.196], [-3.038, -8.498, -4.196], [-1.519, -2.371, -4.196], [0.0, -8.498, -4.196], [-4.557, -4.28, -3.866], [-3.038, -10.408, -3.866], [-1.519, -4.28, -3.866], [0.0, -10.408, -3.866], [-4.557, -6.171, -3.178], [-3.038, -0.043, -3.178], [-1.519, -6.171, -3.178], [0.0, -0.043, -3.178], [-4.557, -10.242, -2.462], [-3.038, -4.115, -2.462], [-1.519, -10.242, -2.462], [0.0, -4.115, -2.462], [-4.557, -12.133, -1.775], [-3.038, -6.005, -1.775], [-1.519, -12.133, -1.775], [0.0, -6.005, -1.775], [-4.557, -1.787, -1.445], [-3.038, -7.915, -1.445], [-1.519, -1.787, -1.445], [0.0, -7.915, -1.445], [-4.557, -8.908, -1.156], [-3.038, -2.78, -1.156], [-1.519, -8.908, -1.156], [0.0, -2.78, -1.156], [-4.557, -5.652, -0.616], [-3.038, -11.78, -0.616], [-1.519, -5.652, -0.616], [0.0, -11.78, -0.616], [-4.557, -9.376, 0.616], [-3.038, -3.248, 0.616], [-1.519, -9.376, 0.616], [0.0, -3.248, 0.616], [-4.557, -6.119, 1.156], [-3.038, -12.247, 1.156], [-1.519, -6.119, 1.156], [0.0, -12.247, 1.156], [-4.557, -0.985, 1.445], [-3.038, -7.113, 1.445], [-1.519, -0.985, 1.445], [0.0, -7.113, 1.445], [-4.557, -2.894, 1.775], [-3.038, -9.022, 1.775], [-1.519, -2.894, 1.775], [0.0, -9.022, 1.775], [-4.557, -4.785, 2.462], [-3.038, -10.913, 2.462], [-1.519, -4.785, 2.462], [0.0, -10.913, 2.462], [-4.557, -8.857, 3.178], [-3.038, -2.729, 3.178], [-1.519, -8.857, 3.178], [0.0, -2.729, 3.178], [-4.557, -10.747, 3.866], [-3.038, -4.619, 3.866], [-1.519, -10.747, 3.866], [0.0, -4.619, 3.866], [-4.557, -0.401, 4.196], [-3.038, -6.529, 4.196], [-1.519, -0.401, 4.196], [0.0, -6.529, 4.196], [-4.557, -7.522, 4.484], [-3.038, -1.394, 4.484], [-1.519, -7.522, 4.484], [0.0, -1.394, 4.484], [-4.557, -4.236, 5.029], [-3.039, -10.375, 5.029], [-1.516, -4.236, 5.015], [-0.003, -10.376, 5.03], [-4.543, -7.993, 6.272], [-3.059, -1.84, 6.272], [-1.499, -7.982, 6.28], [-0.011, -1.841, 6.265], [-1.507, -4.755, 6.757], [-4.545, -4.74, 6.783], [-3.047, -10.842, 6.792], [-0.01, -10.839, 6.794], [-3.027, -5.729, 7.049], [-6.062, -5.723, 7.08], [-1.528, -11.83, 7.114], [-4.57, -11.823, 7.105], [-1.531, -1.475, 7.399], [-4.585, -1.461, 7.412], [-6.049, -7.618, 7.437], [-3.021, -7.626, 7.436], [-1.543, -3.39, 8.038], [-4.602, -3.388, 8.101], [-6.046, -9.519, 8.124], [-3.001, -9.532, 8.123], [-3.087, -1.343, 8.839], [-0.013, -1.379, 8.843], [-4.514, -7.488, 8.861], [-1.515, -7.468, 8.883], [-3.102, -3.253, 9.346], [-0.105, -3.293, 9.435], [-1.402, -9.39, 9.468], [-4.456, -9.378, 9.522], [-3.126, -5.114, 9.662], [-0.034, -5.192, 9.74], [-1.407, -11.313, 9.833], [-4.511, -11.272, 9.852], [-1.625, -6.107, 10.195], [-2.976, -0.018, 10.206], [-5.972, -0.102, 10.245], [-4.577, -6.166, 10.241], [-1.692, -2.955, 10.567], [-2.861, -9.195, 10.696], [-5.929, -8.983, 10.705], [-4.849, -2.984, 10.848], [-5.602, -1.614, 12.305], [-5.833, -7.923, 12.416], [-3.402, -6.706, 12.474], [-4.568, -4.234, 12.482], [-2.037, -3.046, 12.506], [-2.195, -9.158, 12.545], [-0.938, -5.509, 12.568], [-0.922, -11.63, 12.572], [-3.244, -0.554, 12.597], [-0.304, -9.762, 14.3], [-5.163, -6.098, 14.322], [-4.009, -8.56, 14.308], [-5.145, -12.182, 14.308], [-2.755, -4.854, 14.334], [-1.515, -7.341, 14.353], [-2.784, -10.941, 14.348], [-1.448, -1.231, 14.351], [-3.897, -2.436, 14.368], [-0.264, -3.639, 14.366], [-5.764, -7.934, 16.278], [-3.339, -6.687, 16.266], [-0.899, -5.487, 16.269], [-4.551, -10.371, 16.263], [-2.135, -9.134, 16.261], [-5.748, -1.79, 16.276], [-3.323, -0.576, 16.249], [-0.909, -11.591, 16.257], [-4.537, -4.233, 16.29], [-2.094, -3.024, 16.266], [-3.937, -8.533, 18.168], [-1.505, -7.312, 18.204], [-5.159, -6.063, 18.199], [-2.723, -10.996, 18.222], [-0.297, -9.757, 18.193], [-3.945, -2.407, 18.221], [-1.508, -1.185, 18.197], [-5.16, 0.055, 18.168], [-2.724, -4.878, 18.192], [-0.301, -3.63, 18.186], [-2.135, -9.152, 20.114], [-5.789, -7.916, 20.124], [-3.346, -6.708, 20.1], [-0.896, -11.605, 20.131], [-4.559, -10.364, 20.142], [-2.117, -3.007, 20.112], [-5.746, -1.808, 20.128], [-3.333, -0.568, 20.127], [-0.908, -5.453, 20.121], [-4.543, -4.253, 20.124]]}, "structure_relaxed_in_r2scan": {"lattice_angstrom": [[-6.077, 0.0, 0.0], [0.0, -12.256, 0.0], [1.165, 4.096, 36.32]], "species": ["Ir", "Ir", "Ir", "Ir", "Ir", "Ir", "Ir", "Ir", "Ir", "Ir", "Ir", "Ir", "Ir", "Ir", "Ir", "Ir", "Ir", "Ir", "Ir", "O", "O", "O", "O", "Ga", "Ga", "Ga", "Ga", "O", "O", "O", "O", "Ga", "Ga", "Ga", "Ga", "O", "O", "O", "O", "O", "O", "O", "O", "Ga", "Ga", "Ga", "Ga", "O", "O", "O", "O", "Ga", "Ga", "Ga", "Ga", "O", "O", "O", "O", "O", "O", "O", "O", "Ga", "Ga", "Ga", "Ga", "O", "O", "O", "O", "Ga", "Ga", "Ga", "Ga", "O", "O", "O", "O", "O", "O", "O", "O", "Ga", "Ga", "Ga", "Ga", "O", "O", "O", "O", "Ga", "Ga", "Ga", "Ga", "O", "O", "O", "O", "O", "O", "O", "O", "Ga", "Ga", "Ga", "Ga", "O", "O", "O", "O", "Ga", "Ga", "Ga", "Ga", "O", "O", "O", "O", "O", "O", "O", "O", "Ga", "Ga", "Ga", "Ga", "O", "O", "O", "O", "Ga", "Ga", "Ga", "Ga", "O", "O", "O", "O", "O", "O", "O", "O", "Ga", "Ga", "Ga", "Ga", "O", "O", "O", "O", "Ga", "Ga", "Ga", "Ga", "O", "O", "O", "O", "O", "O", "O", "O", "Ga", "Ga", "Ga", "Ga", "O", "O", "O", "O", "Ga", "Ga", "Ga", "Ga", "O", "O", "O", "O", "Ir", "Ir", "Ir", "Ir", "Ir", "Ir", "Ir", "Ir", "Ir", "Ir", "Ir", "Ir", "Ir", "Ir", "Ir", "Ir", "Ir", "Ir", "Ir", "Ir", "Ir", "Ir", "Ir", "Ir", "Ir", "Ir", "Ir", "Ir", "Ir", "Ir", "Ir", "Ir", "Ir", "Ir", "Ir", "Ir", "Ir", "Ir", "Ir", "Ir", "Ir", "Ir", "Ir", "Ir", "Ir", "Ir", "Ir", "Ir", "Ir"], "cartesian_positions_angstrom": [[-2.72, -11.38, -14.347], [-5.178, -0.328, -14.342], [-1.57, -1.564, -14.299], [-0.232, -4.09, -14.313], [-1.473, -7.694, -14.322], [-0.253, -10.197, -14.31], [-5.085, -6.482, -14.323], [-3.929, -2.839, -14.302], [-3.91, -8.924, -14.292], [-2.701, -5.262, -14.276], [-5.805, -2.193, -12.573], [-2.051, -3.408, -12.513], [-2.063, -9.523, -12.544], [-0.814, -5.896, -12.531], [-0.965, -11.999, -12.488], [-4.52, -10.771, -12.46], [-5.692, -8.332, -12.479], [-3.246, -7.121, -12.399], [-3.445, -1.133, -12.33], [-4.231, -12.036, -10.837], [-3.19, -6.039, -10.697], [-0.19, -5.835, -10.672], [-1.333, -12.064, -10.546], [-4.537, -8.864, -10.253], [-3.194, -2.625, -10.25], [-0.078, -2.728, -10.212], [-1.412, -8.925, -10.191], [-4.628, -3.739, -9.836], [-1.672, -3.717, -9.945], [-3.005, -9.817, -9.688], [-5.985, -9.898, -9.622], [-4.671, -5.644, -9.541], [-1.66, -5.642, -9.475], [-2.917, -11.709, -9.435], [-5.995, -11.759, -9.35], [-1.528, -7.557, -8.861], [-4.602, -7.536, -8.848], [-3.03, -1.385, -8.826], [-6.036, -1.426, -8.819], [-0.045, -5.482, -8.12], [-3.072, -5.495, -8.117], [-4.51, -11.634, -8.085], [-1.491, -11.625, -8.025], [-0.021, -7.386, -7.445], [-3.07, -7.399, -7.447], [-4.528, -1.294, -7.414], [-1.504, -1.28, -7.409], [-4.543, -3.188, -7.082], [-1.508, -3.189, -7.135], [-3.053, -9.285, -7.04], [-0.01, -9.277, -7.014], [-3.026, -4.174, -6.799], [-6.064, -4.173, -6.8], [-4.57, -10.272, -6.787], [-1.529, -10.257, -6.758], [-4.574, -7.022, -6.264], [-3.022, -0.935, -6.256], [-1.542, -7.036, -6.27], [0.02, -0.934, -6.261], [-4.558, -10.776, -5.022], [-3.033, -4.629, -5.026], [-1.522, -10.777, -5.007], [-0.001, -4.628, -5.026], [-4.557, -7.505, -4.484], [-3.038, -1.377, -4.484], [-1.519, -7.505, -4.484], [0.0, -1.377, -4.484], [-4.557, -2.371, -4.196], [-3.038, -8.498, -4.196], [-1.519, -2.371, -4.196], [0.0, -8.498, -4.196], [-4.557, -4.28, -3.866], [-3.038, -10.408, -3.866], [-1.519, -4.28, -3.866], [0.0, -10.408, -3.866], [-4.557, -6.171, -3.178], [-3.038, -0.043, -3.178], [-1.519, -6.171, -3.178], [0.0, -0.043, -3.178], [-4.557, -10.242, -2.462], [-3.038, -4.115, -2.462], [-1.519, -10.242, -2.462], [0.0, -4.115, -2.462], [-4.557, -12.133, -1.775], [-3.038, -6.005, -1.775], [-1.519, -12.133, -1.775], [0.0, -6.005, -1.775], [-4.557, -1.787, -1.445], [-3.038, -7.915, -1.445], [-1.519, -1.787, -1.445], [0.0, -7.915, -1.445], [-4.557, -8.908, -1.156], [-3.038, -2.78, -1.156], [-1.519, -8.908, -1.156], [0.0, -2.78, -1.156], [-4.557, -5.652, -0.616], [-3.038, -11.78, -0.616], [-1.519, -5.652, -0.616], [0.0, -11.78, -0.616], [-4.557, -9.376, 0.616], [-3.038, -3.248, 0.616], [-1.519, -9.376, 0.616], [0.0, -3.248, 0.616], [-4.557, -6.119, 1.156], [-3.038, -12.247, 1.156], [-1.519, -6.119, 1.156], [0.0, -12.247, 1.156], [-4.557, -0.985, 1.445], [-3.038, -7.113, 1.445], [-1.519, -0.985, 1.445], [0.0, -7.113, 1.445], [-4.557, -2.894, 1.775], [-3.038, -9.022, 1.775], [-1.519, -2.894, 1.775], [0.0, -9.022, 1.775], [-4.557, -4.785, 2.462], [-3.038, -10.913, 2.462], [-1.519, -4.785, 2.462], [0.0, -10.913, 2.462], [-4.557, -8.857, 3.178], [-3.038, -2.729, 3.178], [-1.519, -8.857, 3.178], [0.0, -2.729, 3.178], [-4.557, -10.747, 3.866], [-3.038, -4.619, 3.866], [-1.519, -10.747, 3.866], [0.0, -4.619, 3.866], [-4.557, -0.401, 4.196], [-3.038, -6.529, 4.196], [-1.519, -0.401, 4.196], [0.0, -6.529, 4.196], [-4.557, -7.522, 4.484], [-3.038, -1.394, 4.484], [-1.519, -7.522, 4.484], [0.0, -1.394, 4.484], [-4.556, -4.252, 5.023], [-3.037, -10.4, 5.026], [-1.516, -4.25, 5.007], [-0.005, -10.399, 5.027], [-4.538, -8.006, 6.264], [-3.057, -1.838, 6.26], [-1.497, -7.992, 6.27], [-0.015, -1.836, 6.256], [-1.508, -4.77, 6.758], [-4.542, -4.756, 6.787], [-3.049, -10.856, 6.8], [-0.011, -10.854, 6.801], [-3.026, -5.752, 7.014], [-6.061, -5.743, 7.039], [-1.529, -11.837, 7.142], [-4.571, -11.84, 7.082], [-1.534, -1.492, 7.408], [-4.585, -1.478, 7.414], [-6.043, -7.629, 7.445], [-3.016, -7.642, 7.447], [-1.546, -3.402, 8.025], [-4.602, -3.394, 8.084], [-6.041, -9.532, 8.12], [-2.99, -9.548, 8.121], [-3.074, -1.345, 8.819], [-0.006, -1.386, 8.825], [-4.513, -7.492, 8.848], [-1.504, -7.47, 8.862], [-3.12, -3.268, 9.352], [-0.119, -3.32, 9.435], [-1.374, -9.384, 9.478], [-4.439, -9.384, 9.542], [-3.127, -5.129, 9.622], [-0.031, -5.212, 9.687], [-1.357, -11.31, 9.97], [-4.481, -11.289, 9.835], [-1.624, -6.102, 10.193], [-2.955, -0.047, 10.214], [-5.91, -0.153, 10.25], [-4.575, -6.163, 10.254], [-1.702, -2.964, 10.545], [-2.845, -9.193, 10.674], [-5.92, -8.987, 10.697], [-4.879, -2.993, 10.835], [-5.667, -1.639, 12.33], [-5.863, -7.904, 12.4], [-3.418, -6.693, 12.479], [-4.589, -4.255, 12.46], [-2.069, -3.027, 12.488], [-2.219, -9.129, 12.532], [-0.97, -5.502, 12.544], [-0.987, -11.616, 12.506], [-3.306, -0.577, 12.574], [-0.333, -9.764, 14.275], [-5.2, -6.101, 14.292], [-4.025, -8.543, 14.323], [-5.183, -12.186, 14.3], [-2.78, -4.828, 14.31], [-1.561, -7.331, 14.322], [-2.801, -10.936, 14.314], [-1.464, -1.204, 14.296], [-3.932, -2.442, 14.342], [-0.313, -3.645, 14.347], [-5.806, -7.934, 16.244], [-3.377, -6.674, 16.246], [-0.928, -5.484, 16.244], [-4.591, -10.368, 16.24], [-2.16, -9.139, 16.226], [-5.778, -1.787, 16.247], [-3.36, -0.562, 16.216], [-0.935, -11.592, 16.24], [-4.571, -4.231, 16.262], [-2.125, -3.006, 16.238], [-3.97, -8.53, 18.147], [-1.535, -7.303, 18.162], [-5.19, -6.056, 18.152], [-2.756, -10.99, 18.17], [-0.333, -9.752, 18.163], [-3.976, -2.399, 18.172], [-1.536, -1.176, 18.155], [-5.189, 0.062, 18.149], [-2.756, -4.873, 18.166], [-0.333, -3.626, 18.157], [-2.168, -9.142, 20.072], [-5.821, -7.923, 20.082], [-3.374, -6.697, 20.056], [-0.934, -11.593, 20.078], [-4.587, -10.367, 20.103], [-2.139, -2.995, 20.075], [-5.786, -1.79, 20.094], [-3.354, -0.561, 20.079], [-0.941, -5.445, 20.075], [-4.568, -4.255, 20.073]]}}, {"contact_face": "(111)", "contact_strains_percent": [6.3, -0.5], "area_angstrom2": 74.5, "formula": "Ga64Ir77O96", "electron_barrier_eV": 1.41, "hole_barrier_eV": 2.78, "interface_energy_J_per_m2": 2.63, "k_mesh": [4, 4, 1], "largest_force_eV_per_angstrom": 0.085, "relaxation_settled": true, "thickest_mixed_layer_angstrom": 0.0, "contact_atoms": 77, "contact_atoms_over_3.6_angstrom_from_the_semiconductors": 55, "structure_from_the_learned_potential": {"lattice_angstrom": [[4.557, 6.128, 0.0], [-7.596, 6.128, 0.0], [-1.909, 2.741, 38.211]], "species": ["Ir", "Ir", "Ir", "Ir", "Ir", "Ir", "Ir", "Ir", "Ir", "Ir", "Ir", "Ir", "Ir", "Ir", "Ir", "Ir", "Ir", "Ir", "Ir", "Ir", "Ir", "Ir", "O", "O", "O", "O", "Ga", "Ga", "Ga", "O", "Ga", "O", "O", "O", "Ga", "Ga", "Ga", "Ga", "O", "O", "O", "O", "O", "O", "O", "O", "Ga", "Ga", "Ga", "Ga", "O", "O", "O", "O", "Ga", "Ga", "Ga", "Ga", "O", "O", "O", "O", "O", "O", "O", "O", "Ga", "Ga", "Ga", "Ga", "O", "O", "O", "O", "Ga", "Ga", "Ga", "Ga", "O", "O", "O", "O", "O", "O", "O", "O", "Ga", "Ga", "Ga", "Ga", "O", "O", "O", "O", "Ga", "Ga", "Ga", "Ga", "O", "O", "O", "O", "O", "O", "O", "O", "Ga", "Ga", "Ga", "Ga", "O", "O", "O", "O", "Ga", "Ga", "Ga", "Ga", "O", "O", "O", "O", "O", "O", "O", "O", "Ga", "Ga", "Ga", "Ga", "O", "O", "O", "O", "Ga", "Ga", "Ga", "Ga", "O", "O", "O", "O", "O", "O", "O", "O", "Ga", "Ga", "Ga", "Ga", "O", "O", "O", "O", "Ga", "Ga", "Ga", "Ga", "O", "O", "O", "O", "O", "O", "O", "O", "Ga", "Ga", "Ga", "Ga", "O", "O", "O", "Ga", "O", "Ga", "Ga", "Ga", "O", "O", "O", "O", "Ir", "Ir", "Ir", "Ir", "Ir", "Ir", "Ir", "Ir", "Ir", "Ir", "Ir", "Ir", "Ir", "Ir", "Ir", "Ir", "Ir", "Ir", "Ir", "Ir", "Ir", "Ir", "Ir", "Ir", "Ir", "Ir", "Ir", "Ir", "Ir", "Ir", "Ir", "Ir", "Ir", "Ir", "Ir", "Ir", "Ir", "Ir", "Ir", "Ir", "Ir", "Ir", "Ir", "Ir", "Ir", "Ir", "Ir", "Ir", "Ir", "Ir", "Ir", "Ir", "Ir", "Ir", "Ir"], "cartesian_positions_angstrom": [[-3.876, 5.966, -14.758], [-6.36, 7.16, -14.744], [-3.954, 8.849, -14.746], [-1.63, 10.489, -14.746], [1.058, 6.564, -14.714], [-1.348, 4.962, -14.714], [-1.256, 2.098, -14.715], [-1.508, 7.648, -14.699], [-3.774, 3.134, -14.701], [1.069, 3.805, -14.678], [3.534, 5.466, -14.687], [-4.734, 7.411, -12.691], [-2.081, 3.511, -12.617], [-2.412, 9.092, -12.611], [-2.416, 6.176, -12.583], [-4.591, 4.403, -12.577], [-6.871, 5.753, -12.569], [0.357, 2.302, -12.555], [2.694, 6.736, -12.561], [0.127, 7.812, -12.537], [2.636, 3.927, -12.548], [0.213, 5.148, -12.5], [0.036, 6.449, -10.781], [-6.202, 6.079, -10.648], [-2.922, 6.252, -10.62], [2.957, 6.466, -10.608], [1.664, 3.486, -10.266], [-0.002, 9.551, -10.24], [-1.537, 3.422, -10.215], [0.096, 2.407, -10.208], [-3.059, 9.454, -10.195], [-4.568, 8.411, -9.768], [-1.493, 8.546, -9.714], [-3.054, 2.465, -9.684], [-4.56, 6.536, -9.507], [-0.031, 0.466, -9.471], [-1.496, 6.644, -9.426], [1.504, 6.685, -9.416], [1.509, 4.73, -8.869], [-3.115, 10.787, -8.848], [-1.433, 4.707, -8.858], [-4.555, 4.716, -8.828], [-6.118, 6.733, -8.133], [0.011, 6.766, -8.095], [3.054, 6.773, -8.088], [-3.019, 6.73, -8.076], [-1.534, 10.968, -7.421], [3.038, 4.831, -7.425], [0.01, 4.827, -7.432], [-3.04, 4.855, -7.401], [0.01, 2.908, -7.211], [-4.565, 9.056, -7.089], [-1.527, 9.078, -7.062], [-3.035, 2.964, -7.044], [-6.076, 8.059, -6.805], [-3.044, 8.077, -6.782], [-0.001, 8.106, -6.775], [-1.514, 1.972, -6.776], [-3.046, 11.34, -6.27], [-4.571, 5.227, -6.265], [1.518, 5.193, -6.279], [-1.501, 5.192, -6.273], [0.002, 7.593, -5.024], [-1.514, 1.482, -5.024], [-3.039, 7.596, -5.021], [-6.084, 7.612, -5.035], [-3.038, 10.878, -4.484], [-4.557, 4.751, -4.484], [1.519, 4.751, -4.484], [-1.519, 4.751, -4.484], [0.0, 3.757, -4.196], [-4.557, 9.885, -4.196], [-3.038, 3.757, -4.196], [-1.519, 9.885, -4.196], [0.0, 1.848, -3.866], [-4.557, 7.976, -3.866], [1.519, 7.976, -3.866], [-1.519, 7.976, -3.866], [-3.038, 12.213, -3.178], [-4.557, 6.085, -3.178], [1.519, 6.085, -3.178], [-1.519, 6.085, -3.178], [0.0, 8.141, -2.462], [-1.519, 2.013, -2.462], [-3.038, 8.141, -2.462], [-6.076, 8.141, -2.462], [0.0, 6.251, -1.775], [3.038, 6.251, -1.775], [-3.038, 6.251, -1.775], [-6.076, 6.251, -1.775], [0.0, 4.341, -1.445], [3.038, 4.341, -1.445], [-3.038, 4.341, -1.445], [-1.519, 10.469, -1.445], [0.0, 9.476, -1.156], [-1.519, 3.348, -1.156], [-3.038, 9.476, -1.156], [1.519, 3.348, -1.156], [0.0, 0.476, -0.616], [-4.557, 6.604, -0.616], [1.519, 6.604, -0.616], [-1.519, 6.604, -0.616], [0.0, 9.008, 0.616], [-1.519, 2.88, 0.616], [-3.038, 9.008, 0.616], [1.519, 2.88, 0.616], [0.0, 0.008, 1.156], [-4.557, 6.136, 1.156], [1.519, 6.136, 1.156], [-1.519, 6.136, 1.156], [0.0, 5.143, 1.445], [3.038, 5.143, 1.445], [-3.038, 5.143, 1.445], [-6.076, 5.143, 1.445], [0.0, 3.233, 1.775], [-4.557, 9.361, 1.775], [-3.038, 3.233, 1.775], [-1.519, 9.361, 1.775], [0.0, 1.343, 2.462], [-4.557, 7.471, 2.462], [1.519, 7.471, 2.462], [-1.519, 7.471, 2.462], [0.0, 9.527, 3.178], [-1.519, 3.399, 3.178], [-3.038, 9.527, 3.178], [1.519, 3.399, 3.178], [0.0, 7.636, 3.866], [-1.519, 1.509, 3.866], [-3.038, 7.636, 3.866], [-6.076, 7.636, 3.866], [0.0, 5.727, 4.196], [3.038, 5.727, 4.196], [-3.038, 5.727, 4.196], [-6.076, 5.727, 4.196], [-4.557, 4.734, 4.484], [-1.519, 4.734, 4.484], [-3.038, 10.861, 4.484], [1.519, 4.734, 4.484], [0.008, 1.873, 5.035], [-4.562, 8.004, 5.025], [1.519, 8.018, 5.021], [-1.521, 8.021, 5.024], [-4.577, 4.295, 6.274], [-1.506, 4.258, 6.265], [-3.038, 10.419, 6.279], [1.526, 4.273, 6.27], [-4.562, 7.512, 6.776], [-1.518, 7.506, 6.775], [1.526, 7.535, 6.781], [0.001, 1.426, 6.804], [-3.041, 6.52, 7.045], [0.008, 6.534, 7.059], [3.047, 6.556, 7.085], [-6.085, 6.576, 7.211], [-3.037, 4.628, 7.399], [-1.531, 10.785, 7.432], [3.038, 4.654, 7.424], [0.014, 4.644, 7.421], [-3.059, 2.755, 8.074], [-4.573, 8.841, 8.088], [-1.533, 8.846, 8.095], [0.041, 2.752, 8.132], [-1.524, 4.77, 8.826], [1.597, 4.826, 8.848], [-4.646, 4.778, 8.858], [-3.03, 10.883, 8.868], [-3.024, 8.926, 9.416], [-0.026, 8.969, 9.424], [1.549, 2.894, 9.47], [-1.518, 2.949, 9.506], [-3.021, 7.018, 9.682], [-0.027, 7.066, 9.705], [3.048, 7.2, 9.76], [1.539, 6.163, 10.191], [-6.173, 7.076, 10.216], [-4.539, 6.067, 10.212], [-1.513, 6.062, 10.238], [4.411, 6.0, 10.26], [-4.476, 9.143, 10.605], [-3.157, 3.226, 10.616], [0.126, 3.405, 10.645], [-1.558, 9.16, 10.784], [-1.731, 10.465, 12.503], [3.444, 5.561, 12.544], [-1.643, 7.803, 12.535], [-4.215, 8.88, 12.558], [-6.43, 7.181, 12.552], [0.791, 3.73, 12.564], [-1.486, 5.082, 12.575], [-3.659, 3.306, 12.581], [0.896, 6.517, 12.61], [-3.996, 5.973, 12.613], [-1.343, 2.076, 12.69], [2.542, 4.019, 14.685], [-2.586, 11.808, 14.676], [-2.306, 6.351, 14.699], [-0.011, 7.959, 14.697], [-4.822, 7.386, 14.712], [-4.727, 4.518, 14.712], [-2.579, 9.045, 14.714], [0.108, 5.121, 14.744], [2.437, 6.763, 14.746], [0.281, 2.322, 14.741], [-2.202, 3.519, 14.759], [-0.906, 9.256, 16.912], [1.563, 8.123, 16.892], [-0.5, 0.888, 16.898], [-3.248, 7.581, 16.884], [-0.757, 6.472, 16.915], [1.72, 5.341, 16.903], [-3.377, 10.382, 16.883], [-3.125, 4.797, 16.892], [-0.624, 3.686, 16.906], [1.847, 2.553, 16.917], [-5.605, 5.905, 16.904], [-1.648, 7.785, 19.114], [0.849, 6.683, 19.102], [3.316, 5.542, 19.107], [-3.994, 6.112, 19.105], [-1.517, 4.998, 19.105], [0.983, 3.876, 19.123], [-4.129, 8.904, 19.112], [-3.859, 3.321, 19.097], [-1.374, 2.221, 19.086], [-6.47, 7.227, 19.104], [-1.782, 10.568, 19.094], [-2.38, 6.32, 21.304], [0.111, 5.209, 21.311], [2.605, 4.102, 21.316], [-4.739, 4.645, 21.325], [-2.238, 3.545, 21.291], [0.235, 2.411, 21.303], [-4.86, 7.43, 21.318], [-0.054, 7.972, 21.325], [2.444, 6.885, 21.306], [-2.673, 11.882, 21.294], [-2.523, 9.098, 21.296]]}, "structure_relaxed_in_r2scan": {"lattice_angstrom": [[4.557, 6.128, 0.0], [-7.596, 6.128, 0.0], [-1.891, 2.764, 38.12]], "species": ["Ir", "Ir", "Ir", "Ir", "Ir", "Ir", "Ir", "Ir", "Ir", "Ir", "Ir", "Ir", "Ir", "Ir", "Ir", "Ir", "Ir", "Ir", "Ir", "Ir", "Ir", "Ir", "O", "O", "O", "O", "Ga", "Ga", "Ga", "O", "Ga", "O", "O", "O", "Ga", "Ga", "Ga", "Ga", "O", "O", "O", "O", "O", "O", "O", "O", "Ga", "Ga", "Ga", "Ga", "O", "O", "O", "O", "Ga", "Ga", "Ga", "Ga", "O", "O", "O", "O", "O", "O", "O", "O", "Ga", "Ga", "Ga", "Ga", "O", "O", "O", "O", "Ga", "Ga", "Ga", "Ga", "O", "O", "O", "O", "O", "O", "O", "O", "Ga", "Ga", "Ga", "Ga", "O", "O", "O", "O", "Ga", "Ga", "Ga", "Ga", "O", "O", "O", "O", "O", "O", "O", "O", "Ga", "Ga", "Ga", "Ga", "O", "O", "O", "O", "Ga", "Ga", "Ga", "Ga", "O", "O", "O", "O", "O", "O", "O", "O", "Ga", "Ga", "Ga", "Ga", "O", "O", "O", "O", "Ga", "Ga", "Ga", "Ga", "O", "O", "O", "O", "O", "O", "O", "O", "Ga", "Ga", "Ga", "Ga", "O", "O", "O", "O", "Ga", "Ga", "Ga", "Ga", "O", "O", "O", "O", "O", "O", "O", "O", "Ga", "Ga", "Ga", "Ga", "O", "O", "O", "Ga", "O", "Ga", "Ga", "Ga", "O", "O", "O", "O", "Ir", "Ir", "Ir", "Ir", "Ir", "Ir", "Ir", "Ir", "Ir", "Ir", "Ir", "Ir", "Ir", "Ir", "Ir", "Ir", "Ir", "Ir", "Ir", "Ir", "Ir", "Ir", "Ir", "Ir", "Ir", "Ir", "Ir", "Ir", "Ir", "Ir", "Ir", "Ir", "Ir", "Ir", "Ir", "Ir", "Ir", "Ir", "Ir", "Ir", "Ir", "Ir", "Ir", "Ir", "Ir", "Ir", "Ir", "Ir", "Ir", "Ir", "Ir", "Ir", "Ir", "Ir", "Ir"], "cartesian_positions_angstrom": [[-3.894, 5.945, -14.697], [-6.355, 7.158, -14.708], [-3.951, 8.875, -14.72], [-1.615, 10.517, -14.735], [1.045, 6.568, -14.683], [-1.329, 5.009, -14.67], [-1.254, 2.093, -14.669], [-1.536, 7.667, -14.647], [-3.783, 3.116, -14.683], [1.041, 3.78, -14.652], [3.54, 5.475, -14.668], [-4.739, 7.461, -12.662], [-2.107, 3.54, -12.621], [-2.424, 9.148, -12.599], [-2.442, 6.186, -12.555], [-4.603, 4.364, -12.554], [-6.841, 5.771, -12.551], [0.334, 2.316, -12.529], [2.694, 6.735, -12.55], [0.132, 7.825, -12.518], [2.614, 3.948, -12.554], [0.239, 5.19, -12.489], [0.04, 6.45, -10.765], [-6.19, 6.158, -10.634], [-2.932, 6.278, -10.601], [2.961, 6.47, -10.593], [1.661, 3.492, -10.273], [0.002, 9.539, -10.229], [-1.56, 3.416, -10.232], [0.087, 2.417, -10.181], [-3.026, 9.439, -10.199], [-4.56, 8.421, -9.779], [-1.475, 8.537, -9.654], [-3.055, 2.46, -9.638], [-4.565, 6.544, -9.514], [-0.03, 0.486, -9.474], [-1.493, 6.644, -9.424], [1.508, 6.691, -9.416], [1.52, 4.728, -8.852], [-3.094, 10.796, -8.847], [-1.448, 4.706, -8.848], [-4.557, 4.72, -8.815], [-6.116, 6.745, -8.117], [0.016, 6.759, -8.077], [3.059, 6.774, -8.072], [-3.019, 6.736, -8.064], [-1.532, 10.979, -7.433], [3.043, 4.841, -7.436], [0.011, 4.835, -7.44], [-3.04, 4.864, -7.412], [0.01, 2.921, -7.179], [-4.561, 9.068, -7.074], [-1.524, 9.095, -7.02], [-3.036, 2.978, -7.009], [-6.072, 8.071, -6.807], [-3.04, 8.087, -6.786], [-0.001, 8.114, -6.78], [-1.516, 1.983, -6.778], [-3.044, 11.336, -6.262], [-4.57, 5.228, -6.255], [1.522, 5.187, -6.27], [-1.501, 5.188, -6.265], [0.002, 7.608, -5.017], [-1.514, 1.494, -5.017], [-3.039, 7.611, -5.014], [-6.083, 7.628, -5.027], [-3.038, 10.878, -4.484], [-4.557, 4.751, -4.484], [1.519, 4.751, -4.484], [-1.519, 4.751, -4.484], [0.0, 3.757, -4.196], [-4.557, 9.885, -4.196], [-3.038, 3.757, -4.196], [-1.519, 9.885, -4.196], [0.0, 1.848, -3.866], [-4.557, 7.976, -3.866], [1.519, 7.976, -3.866], [-1.519, 7.976, -3.866], [-3.038, 12.213, -3.178], [-4.557, 6.085, -3.178], [1.519, 6.085, -3.178], [-1.519, 6.085, -3.178], [0.0, 8.141, -2.462], [-1.519, 2.013, -2.462], [-3.038, 8.141, -2.462], [-6.076, 8.141, -2.462], [0.0, 6.251, -1.775], [3.038, 6.251, -1.775], [-3.038, 6.251, -1.775], [-6.076, 6.251, -1.775], [0.0, 4.341, -1.445], [3.038, 4.341, -1.445], [-3.038, 4.341, -1.445], [-1.519, 10.469, -1.445], [0.0, 9.476, -1.156], [-1.519, 3.348, -1.156], [-3.038, 9.476, -1.156], [1.519, 3.348, -1.156], [0.0, 0.476, -0.616], [-4.557, 6.604, -0.616], [1.519, 6.604, -0.616], [-1.519, 6.604, -0.616], [0.0, 9.008, 0.616], [-1.519, 2.88, 0.616], [-3.038, 9.008, 0.616], [1.519, 2.88, 0.616], [0.0, 0.008, 1.156], [-4.557, 6.136, 1.156], [1.519, 6.136, 1.156], [-1.519, 6.136, 1.156], [0.0, 5.143, 1.445], [3.038, 5.143, 1.445], [-3.038, 5.143, 1.445], [-6.076, 5.143, 1.445], [0.0, 3.233, 1.775], [-4.557, 9.361, 1.775], [-3.038, 3.233, 1.775], [-1.519, 9.361, 1.775], [0.0, 1.343, 2.462], [-4.557, 7.471, 2.462], [1.519, 7.471, 2.462], [-1.519, 7.471, 2.462], [0.0, 9.527, 3.178], [-1.519, 3.399, 3.178], [-3.038, 9.527, 3.178], [1.519, 3.399, 3.178], [0.0, 7.636, 3.866], [-1.519, 1.509, 3.866], [-3.038, 7.636, 3.866], [-6.076, 7.636, 3.866], [0.0, 5.727, 4.196], [3.038, 5.727, 4.196], [-3.038, 5.727, 4.196], [-6.076, 5.727, 4.196], [-4.557, 4.734, 4.484], [-1.519, 4.734, 4.484], [-3.038, 10.861, 4.484], [1.519, 4.734, 4.484], [0.006, 1.856, 5.027], [-4.563, 7.99, 5.017], [1.52, 8.0, 5.014], [-1.521, 8.004, 5.018], [-4.577, 4.296, 6.265], [-1.508, 4.256, 6.256], [-3.042, 10.425, 6.27], [1.525, 4.276, 6.262], [-4.561, 7.501, 6.779], [-1.519, 7.498, 6.782], [1.52, 7.525, 6.787], [-0.005, 1.413, 6.808], [-3.041, 6.506, 7.012], [0.004, 6.518, 7.022], [3.041, 6.544, 7.076], [-6.087, 6.563, 7.18], [-3.037, 4.619, 7.414], [-1.531, 10.777, 7.441], [3.032, 4.643, 7.437], [0.012, 4.633, 7.434], [-3.059, 2.747, 8.066], [-4.58, 8.837, 8.073], [-1.537, 8.853, 8.079], [0.038, 2.739, 8.119], [-1.521, 4.763, 8.817], [1.574, 4.816, 8.848], [-4.63, 4.778, 8.851], [-3.041, 10.883, 8.855], [-3.029, 8.92, 9.419], [-0.028, 8.967, 9.426], [1.548, 2.869, 9.476], [-1.513, 2.939, 9.516], [-3.023, 7.022, 9.64], [-0.046, 7.074, 9.656], [3.039, 7.19, 9.783], [1.504, 6.172, 10.201], [-6.166, 7.066, 10.185], [-4.519, 6.067, 10.235], [-1.523, 6.071, 10.232], [4.413, 5.99, 10.276], [-4.482, 9.14, 10.596], [-3.147, 3.204, 10.604], [0.113, 3.326, 10.636], [-1.562, 9.161, 10.768], [-1.761, 10.417, 12.494], [3.46, 5.533, 12.558], [-1.657, 7.783, 12.523], [-4.217, 8.874, 12.554], [-6.415, 7.165, 12.533], [0.759, 3.709, 12.556], [-1.477, 5.116, 12.557], [-3.638, 3.295, 12.558], [0.902, 6.46, 12.603], [-3.974, 5.94, 12.625], [-1.342, 2.018, 12.666], [2.532, 4.005, 14.672], [-2.564, 11.829, 14.657], [-2.299, 6.364, 14.687], [0.013, 7.941, 14.651], [-4.827, 7.388, 14.673], [-4.752, 4.471, 14.675], [-2.568, 9.04, 14.688], [0.091, 5.091, 14.739], [2.428, 6.733, 14.725], [0.274, 2.322, 14.712], [-2.188, 3.535, 14.701], [-0.916, 9.234, 16.886], [1.581, 8.151, 16.866], [-0.499, 0.876, 16.888], [-3.246, 7.586, 16.861], [-0.741, 6.488, 16.887], [1.726, 5.351, 16.882], [-3.372, 10.397, 16.852], [-3.134, 4.784, 16.869], [-0.645, 3.669, 16.885], [1.835, 2.54, 16.894], [-5.593, 5.908, 16.874], [-1.643, 7.792, 19.066], [0.858, 6.696, 19.061], [3.323, 5.548, 19.064], [-3.986, 6.122, 19.063], [-1.507, 5.012, 19.066], [0.987, 3.886, 19.078], [-4.119, 8.911, 19.057], [-3.854, 3.333, 19.068], [-1.364, 2.231, 19.047], [-6.465, 7.232, 19.059], [-1.772, 10.581, 19.059], [-2.379, 6.336, 21.251], [0.122, 5.24, 21.237], [2.6, 4.093, 21.26], [-4.727, 4.658, 21.264], [-2.211, 3.576, 21.231], [0.268, 2.448, 21.24], [-4.839, 7.46, 21.256], [-0.043, 7.975, 21.273], [2.454, 6.893, 21.243], [-2.674, 11.884, 21.238], [-2.5, 9.138, 21.239]]}}, {"contact_face": "(111)", "contact_strains_percent": [6.3, -0.5], "area_angstrom2": 74.5, "formula": "Ga64Ir77O96", "electron_barrier_eV": 1.39, "hole_barrier_eV": 2.79, "interface_energy_J_per_m2": 2.64, "k_mesh": [4, 4, 1], "largest_force_eV_per_angstrom": 0.087, "relaxation_settled": true, "thickest_mixed_layer_angstrom": 0.0, "contact_atoms": 77, "contact_atoms_over_3.6_angstrom_from_the_semiconductors": 55, "structure_from_the_learned_potential": {"lattice_angstrom": [[4.557, 6.128, 0.0], [-7.596, 6.128, 0.0], [-1.689, -0.268, 38.21]], "species": ["Ir", "Ir", "Ir", "Ir", "Ir", "Ir", "Ir", "Ir", "Ir", "Ir", "Ir", "Ir", "Ir", "Ir", "Ir", "Ir", "Ir", "Ir", "Ir", "Ir", "Ir", "Ir", "O", "O", "O", "O", "Ga", "Ga", "Ga", "Ga", "O", "O", "O", "O", "Ga", "Ga", "Ga", "Ga", "O", "O", "O", "O", "O", "O", "O", "O", "Ga", "Ga", "Ga", "Ga", "O", "O", "O", "O", "Ga", "Ga", "Ga", "Ga", "O", "O", "O", "O", "O", "O", "O", "O", "Ga", "Ga", "Ga", "Ga", "O", "O", "O", "O", "Ga", "Ga", "Ga", "Ga", "O", "O", "O", "O", "O", "O", "O", "O", "Ga", "Ga", "Ga", "Ga", "O", "O", "O", "O", "Ga", "Ga", "Ga", "Ga", "O", "O", "O", "O", "O", "O", "O", "O", "Ga", "Ga", "Ga", "Ga", "O", "O", "O", "O", "Ga", "Ga", "Ga", "Ga", "O", "O", "O", "O", "O", "O", "O", "O", "Ga", "Ga", "Ga", "Ga", "O", "O", "O", "O", "Ga", "Ga", "Ga", "Ga", "O", "O", "O", "O", "O", "O", "O", "O", "Ga", "Ga", "Ga", "Ga", "O", "O", "O", "O", "Ga", "Ga", "Ga", "Ga", "O", "O", "O", "O", "O", "O", "O", "O", "Ga", "Ga", "Ga", "Ga", "O", "O", "O", "O", "Ga", "Ga", "Ga", "Ga", "O", "O", "O", "O", "Ir", "Ir", "Ir", "Ir", "Ir", "Ir", "Ir", "Ir", "Ir", "Ir", "Ir", "Ir", "Ir", "Ir", "Ir", "Ir", "Ir", "Ir", "Ir", "Ir", "Ir", "Ir", "Ir", "Ir", "Ir", "Ir", "Ir", "Ir", "Ir", "Ir", "Ir", "Ir", "Ir", "Ir", "Ir", "Ir", "Ir", "Ir", "Ir", "Ir", "Ir", "Ir", "Ir", "Ir", "Ir", "Ir", "Ir", "Ir", "Ir", "Ir", "Ir", "Ir", "Ir", "Ir", "Ir"], "cartesian_positions_angstrom": [[0.619, 5.823, -14.77], [3.082, 4.735, -14.763], [0.436, 8.644, -14.749], [-1.604, 1.448, -14.732], [-6.801, 6.377, -14.723], [-1.867, 6.961, -14.705], [0.794, 3.026, -14.72], [-4.249, 5.324, -14.682], [-4.34, 8.065, -14.68], [-1.973, 9.818, -14.692], [-1.706, 4.246, -14.687], [1.344, 7.349, -12.677], [1.498, 4.4, -12.605], [-3.562, 9.621, -12.599], [3.682, 6.193, -12.589], [-0.872, 2.961, -12.582], [-3.388, 6.725, -12.577], [-6.05, 7.773, -12.56], [-1.142, 8.466, -12.566], [-0.81, 5.75, -12.559], [-3.426, 3.918, -12.553], [-5.908, 5.126, -12.48], [-6.013, 6.443, -10.783], [-0.138, 6.11, -10.645], [3.152, 6.231, -10.623], [-3.113, 6.445, -10.62], [1.527, 3.423, -10.26], [0.133, 9.607, -10.26], [-3.054, 9.544, -10.196], [-1.542, 3.321, -10.184], [-1.431, 8.532, -10.154], [1.506, 8.411, -9.766], [0.034, 2.409, -9.734], [-4.573, 8.587, -9.683], [1.512, 6.533, -9.504], [-1.553, 6.608, -9.464], [0.023, 0.51, -9.429], [-4.564, 6.682, -9.421], [-4.564, 4.73, -8.865], [-1.594, 4.661, -8.852], [-2.957, 10.838, -8.847], [1.518, 4.712, -8.836], [-0.038, 6.731, -8.127], [-6.065, 6.766, -8.1], [-3.021, 6.772, -8.086], [3.055, 6.732, -8.082], [-0.014, 4.839, -7.423], [-3.038, 4.829, -7.424], [-1.509, 10.958, -7.428], [3.036, 4.856, -7.401], [-1.51, 9.038, -7.2], [-3.046, 2.927, -7.089], [-0.008, 2.948, -7.072], [-4.553, 9.093, -7.045], [0.001, 8.058, -6.803], [-1.525, 1.948, -6.783], [-6.077, 8.106, -6.779], [-3.034, 8.1, -6.773], [-3.022, 11.324, -6.271], [-4.557, 5.196, -6.278], [1.506, 5.223, -6.266], [-1.526, 5.209, -6.27], [-0.007, 7.609, -5.033], [-1.52, 1.468, -5.022], [-3.034, 7.606, -5.023], [-6.076, 7.598, -5.026], [-3.038, 10.878, -4.484], [-4.557, 4.751, -4.484], [1.519, 4.751, -4.484], [-1.519, 4.751, -4.484], [0.0, 3.757, -4.196], [-4.557, 9.885, -4.196], [-3.038, 3.757, -4.196], [-1.519, 9.885, -4.196], [0.0, 1.848, -3.866], [-4.557, 7.976, -3.866], [1.519, 7.976, -3.866], [-1.519, 7.976, -3.866], [-3.038, 12.213, -3.178], [-4.557, 6.085, -3.178], [1.519, 6.085, -3.178], [-1.519, 6.085, -3.178], [0.0, 8.141, -2.462], [-1.519, 2.013, -2.462], [-3.038, 8.141, -2.462], [-6.076, 8.141, -2.462], [0.0, 6.251, -1.775], [3.038, 6.251, -1.775], [-3.038, 6.251, -1.775], [-6.076, 6.251, -1.775], [0.0, 4.341, -1.445], [3.038, 4.341, -1.445], [-3.038, 4.341, -1.445], [-1.519, 10.469, -1.445], [0.0, 9.476, -1.156], [-1.519, 3.348, -1.156], [-3.038, 9.476, -1.156], [1.519, 3.348, -1.156], [0.0, 0.476, -0.616], [-4.557, 6.604, -0.616], [1.519, 6.604, -0.616], [-1.519, 6.604, -0.616], [0.0, 9.008, 0.616], [-1.519, 2.88, 0.616], [-3.038, 9.008, 0.616], [1.519, 2.88, 0.616], [0.0, 0.008, 1.156], [-4.557, 6.136, 1.156], [1.519, 6.136, 1.156], [-1.519, 6.136, 1.156], [0.0, 5.143, 1.445], [3.038, 5.143, 1.445], [-3.038, 5.143, 1.445], [-6.076, 5.143, 1.445], [0.0, 3.233, 1.775], [-4.557, 9.361, 1.775], [-3.038, 3.233, 1.775], [-1.519, 9.361, 1.775], [0.0, 1.343, 2.462], [-4.557, 7.471, 2.462], [1.519, 7.471, 2.462], [-1.519, 7.471, 2.462], [0.0, 9.527, 3.178], [-1.519, 3.399, 3.178], [-3.038, 9.527, 3.178], [1.519, 3.399, 3.178], [0.0, 7.636, 3.866], [-1.519, 1.509, 3.866], [-3.038, 7.636, 3.866], [-6.076, 7.636, 3.866], [0.0, 5.727, 4.196], [3.038, 5.727, 4.196], [-3.038, 5.727, 4.196], [-6.076, 5.727, 4.196], [-4.557, 4.734, 4.484], [-1.519, 4.734, 4.484], [-3.038, 10.861, 4.484], [1.519, 4.734, 4.484], [-0.001, 1.888, 5.027], [-4.557, 8.018, 5.022], [1.515, 8.006, 5.024], [-1.512, 8.004, 5.033], [-4.552, 4.276, 6.27], [-1.519, 4.289, 6.278], [-3.026, 10.39, 6.266], [1.501, 4.291, 6.272], [1.516, 7.512, 6.774], [0.002, 1.378, 6.779], [-4.551, 7.537, 6.783], [-1.519, 7.554, 6.803], [3.035, 6.519, 7.045], [-6.067, 6.536, 7.069], [-3.03, 6.557, 7.086], [-0.008, 6.575, 7.202], [3.039, 4.628, 7.401], [-0.012, 4.655, 7.43], [-3.039, 4.655, 7.424], [-1.506, 10.773, 7.424], [-4.576, 8.882, 8.081], [-3.056, 2.712, 8.087], [-0.013, 2.718, 8.099], [-1.481, 8.88, 8.126], [-3.04, 10.901, 8.835], [1.435, 4.775, 8.851], [-4.48, 4.824, 8.852], [-1.514, 4.753, 8.867], [-1.513, 2.799, 9.422], [1.493, 2.845, 9.43], [0.032, 9.007, 9.464], [-3.033, 9.079, 9.504], [3.056, 7.022, 9.684], [-6.108, 7.073, 9.731], [-3.024, 7.201, 9.759], [-0.09, 7.08, 10.167], [-4.532, 6.165, 10.183], [1.534, 6.072, 10.196], [-1.654, 6.006, 10.258], [-3.042, 12.188, 10.259], [-2.965, 3.036, 10.618], [-4.673, 9.379, 10.621], [-1.382, 9.5, 10.644], [-0.065, 3.035, 10.787], [-0.168, 4.358, 12.482], [-2.651, 5.567, 12.551], [-0.712, 9.861, 12.557], [-0.037, 1.709, 12.559], [-2.692, 2.762, 12.574], [-0.374, 7.147, 12.564], [-5.204, 6.522, 12.583], [2.397, 3.294, 12.587], [2.046, 5.99, 12.598], [-3.02, 11.216, 12.606], [-2.866, 8.259, 12.677], [-4.37, 5.238, 14.687], [0.452, 5.793, 14.692], [2.821, 7.549, 14.68], [-1.827, 4.161, 14.683], [-6.868, 6.461, 14.721], [0.347, 8.65, 14.705], [0.728, 3.106, 14.724], [-4.474, 8.034, 14.733], [-1.955, 6.968, 14.749], [2.994, 4.748, 14.766], [-2.138, 9.788, 14.769], [-3.719, 9.544, 16.914], [3.724, 6.214, 16.913], [1.256, 7.331, 16.886], [-1.24, 8.424, 16.912], [-6.08, 7.869, 16.884], [-0.97, 2.873, 16.903], [-3.444, 3.979, 16.864], [-5.938, 5.095, 16.917], [1.376, 4.537, 16.904], [-1.103, 5.65, 16.91], [-3.584, 6.754, 16.911], [-2.985, 11.022, 19.098], [-0.085, 1.545, 19.105], [-2.566, 2.651, 19.103], [-0.481, 9.916, 19.1], [2.254, 3.213, 19.121], [-0.225, 4.323, 19.113], [-2.728, 5.428, 19.11], [-5.2, 6.565, 19.107], [2.132, 6.003, 19.089], [-0.345, 7.13, 19.099], [-2.865, 8.215, 19.111], [-6.796, 6.344, 21.306], [0.663, 3.004, 21.299], [-1.828, 4.122, 21.293], [-4.322, 5.237, 21.346], [3.012, 4.68, 21.308], [0.511, 5.8, 21.296], [-1.97, 6.921, 21.298], [-4.466, 8.012, 21.324], [2.872, 7.476, 21.328], [0.375, 8.589, 21.299], [-2.105, 9.695, 21.3]]}, "structure_relaxed_in_r2scan": {"lattice_angstrom": [[4.557, 6.128, 0.0], [-7.596, 6.128, 0.0], [-1.666, -0.319, 38.117]], "species": ["Ir", "Ir", "Ir", "Ir", "Ir", "Ir", "Ir", "Ir", "Ir", "Ir", "Ir", "Ir", "Ir", "Ir", "Ir", "Ir", "Ir", "Ir", "Ir", "Ir", "Ir", "Ir", "O", "O", "O", "O", "Ga", "Ga", "Ga", "Ga", "O", "O", "O", "O", "Ga", "Ga", "Ga", "Ga", "O", "O", "O", "O", "O", "O", "O", "O", "Ga", "Ga", "Ga", "Ga", "O", "O", "O", "O", "Ga", "Ga", "Ga", "Ga", "O", "O", "O", "O", "O", "O", "O", "O", "Ga", "Ga", "Ga", "Ga", "O", "O", "O", "O", "Ga", "Ga", "Ga", "Ga", "O", "O", "O", "O", "O", "O", "O", "O", "Ga", "Ga", "Ga", "Ga", "O", "O", "O", "O", "Ga", "Ga", "Ga", "Ga", "O", "O", "O", "O", "O", "O", "O", "O", "Ga", "Ga", "Ga", "Ga", "O", "O", "O", "O", "Ga", "Ga", "Ga", "Ga", "O", "O", "O", "O", "O", "O", "O", "O", "Ga", "Ga", "Ga", "Ga", "O", "O", "O", "O", "Ga", "Ga", "Ga", "Ga", "O", "O", "O", "O", "O", "O", "O", "O", "Ga", "Ga", "Ga", "Ga", "O", "O", "O", "O", "Ga", "Ga", "Ga", "Ga", "O", "O", "O", "O", "O", "O", "O", "O", "Ga", "Ga", "Ga", "Ga", "O", "O", "O", "O", "Ga", "Ga", "Ga", "Ga", "O", "O", "O", "O", "Ir", "Ir", "Ir", "Ir", "Ir", "Ir", "Ir", "Ir", "Ir", "Ir", "Ir", "Ir", "Ir", "Ir", "Ir", "Ir", "Ir", "Ir", "Ir", "Ir", "Ir", "Ir", "Ir", "Ir", "Ir", "Ir", "Ir", "Ir", "Ir", "Ir", "Ir", "Ir", "Ir", "Ir", "Ir", "Ir", "Ir", "Ir", "Ir", "Ir", "Ir", "Ir", "Ir", "Ir", "Ir", "Ir", "Ir", "Ir", "Ir", "Ir", "Ir", "Ir", "Ir", "Ir", "Ir"], "cartesian_positions_angstrom": [[0.645, 5.86, -14.72], [3.047, 4.712, -14.736], [0.385, 8.596, -14.729], [-1.618, 1.478, -14.688], [-6.816, 6.398, -14.688], [-1.872, 6.994, -14.666], [0.731, 2.997, -14.698], [-4.282, 5.328, -14.654], [-4.377, 8.072, -14.642], [-1.982, 9.852, -14.653], [-1.727, 4.294, -14.653], [1.342, 7.398, -12.634], [1.481, 4.346, -12.597], [-3.582, 9.628, -12.594], [3.628, 6.161, -12.57], [-0.904, 2.998, -12.571], [-3.399, 6.708, -12.57], [-6.088, 7.765, -12.53], [-1.188, 8.45, -12.529], [-0.803, 5.748, -12.54], [-3.454, 3.899, -12.578], [-5.903, 5.16, -12.472], [-6.028, 6.447, -10.762], [-0.113, 6.17, -10.638], [3.147, 6.26, -10.597], [-3.111, 6.453, -10.61], [1.527, 3.419, -10.254], [0.145, 9.618, -10.278], [-3.064, 9.543, -10.205], [-1.507, 3.306, -10.18], [-1.425, 8.541, -10.156], [1.516, 8.419, -9.766], [0.054, 2.41, -9.66], [-4.573, 8.588, -9.649], [1.516, 6.539, -9.51], [-1.546, 6.619, -9.474], [0.028, 0.517, -9.427], [-4.562, 6.692, -9.424], [-4.552, 4.729, -8.858], [-1.573, 4.67, -8.846], [-2.963, 10.836, -8.836], [1.522, 4.716, -8.819], [-0.035, 6.742, -8.113], [-6.055, 6.76, -8.08], [-3.014, 6.778, -8.079], [3.06, 6.738, -8.064], [-0.009, 4.85, -7.433], [-3.031, 4.841, -7.437], [-1.504, 10.967, -7.437], [3.039, 4.864, -7.412], [-1.507, 9.051, -7.174], [-3.04, 2.94, -7.071], [-0.004, 2.965, -7.023], [-4.552, 9.105, -7.015], [0.006, 8.07, -6.807], [-1.519, 1.958, -6.784], [-6.075, 8.114, -6.784], [-3.032, 8.11, -6.779], [-3.018, 11.32, -6.262], [-4.551, 5.191, -6.27], [1.509, 5.226, -6.256], [-1.524, 5.208, -6.263], [-0.006, 7.628, -5.026], [-1.52, 1.484, -5.013], [-3.033, 7.622, -5.017], [-6.074, 7.61, -5.018], [-3.038, 10.878, -4.484], [-4.557, 4.751, -4.484], [1.519, 4.751, -4.484], [-1.519, 4.751, -4.484], [0.0, 3.757, -4.196], [-4.557, 9.885, -4.196], [-3.038, 3.757, -4.196], [-1.519, 9.885, -4.196], [0.0, 1.848, -3.866], [-4.557, 7.976, -3.866], [1.519, 7.976, -3.866], [-1.519, 7.976, -3.866], [-3.038, 12.213, -3.178], [-4.557, 6.085, -3.178], [1.519, 6.085, -3.178], [-1.519, 6.085, -3.178], [0.0, 8.141, -2.462], [-1.519, 2.013, -2.462], [-3.038, 8.141, -2.462], [-6.076, 8.141, -2.462], [0.0, 6.251, -1.775], [3.038, 6.251, -1.775], [-3.038, 6.251, -1.775], [-6.076, 6.251, -1.775], [0.0, 4.341, -1.445], [3.038, 4.341, -1.445], [-3.038, 4.341, -1.445], [-1.519, 10.469, -1.445], [0.0, 9.476, -1.156], [-1.519, 3.348, -1.156], [-3.038, 9.476, -1.156], [1.519, 3.348, -1.156], [0.0, 0.476, -0.616], [-4.557, 6.604, -0.616], [1.519, 6.604, -0.616], [-1.519, 6.604, -0.616], [0.0, 9.008, 0.616], [-1.519, 2.88, 0.616], [-3.038, 9.008, 0.616], [1.519, 2.88, 0.616], [0.0, 0.008, 1.156], [-4.557, 6.136, 1.156], [1.519, 6.136, 1.156], [-1.519, 6.136, 1.156], [0.0, 5.143, 1.445], [3.038, 5.143, 1.445], [-3.038, 5.143, 1.445], [-6.076, 5.143, 1.445], [0.0, 3.233, 1.775], [-4.557, 9.361, 1.775], [-3.038, 3.233, 1.775], [-1.519, 9.361, 1.775], [0.0, 1.343, 2.462], [-4.557, 7.471, 2.462], [1.519, 7.471, 2.462], [-1.519, 7.471, 2.462], [0.0, 9.527, 3.178], [-1.519, 3.399, 3.178], [-3.038, 9.527, 3.178], [1.519, 3.399, 3.178], [0.0, 7.636, 3.866], [-1.519, 1.509, 3.866], [-3.038, 7.636, 3.866], [-6.076, 7.636, 3.866], [0.0, 5.727, 4.196], [3.038, 5.727, 4.196], [-3.038, 5.727, 4.196], [-6.076, 5.727, 4.196], [-4.557, 4.734, 4.484], [-1.519, 4.734, 4.484], [-3.038, 10.861, 4.484], [1.519, 4.734, 4.484], [-0.002, 1.875, 5.019], [-4.557, 8.002, 5.013], [1.513, 7.991, 5.018], [-1.514, 7.985, 5.027], [-4.553, 4.279, 6.264], [-1.526, 4.296, 6.272], [-3.029, 10.389, 6.257], [1.498, 4.296, 6.264], [1.512, 7.506, 6.78], [-0.003, 1.375, 6.785], [-4.558, 7.53, 6.786], [-1.527, 7.546, 6.808], [3.032, 6.512, 7.017], [-6.073, 6.523, 7.025], [-3.038, 6.548, 7.072], [-0.013, 6.565, 7.175], [3.037, 4.624, 7.413], [-0.016, 4.649, 7.438], [-3.046, 4.647, 7.439], [-1.511, 10.766, 7.435], [-4.582, 8.878, 8.066], [-3.064, 2.71, 8.082], [-0.023, 2.728, 8.082], [-1.486, 8.875, 8.115], [-3.043, 10.901, 8.821], [1.442, 4.78, 8.839], [-4.506, 4.819, 8.848], [-1.527, 4.76, 8.86], [-1.518, 2.797, 9.427], [1.489, 2.845, 9.43], [0.024, 8.999, 9.477], [-3.039, 9.078, 9.513], [3.05, 7.029, 9.653], [-6.133, 7.08, 9.665], [-3.038, 7.198, 9.768], [-0.097, 7.077, 10.158], [-4.571, 6.183, 10.184], [1.541, 6.074, 10.208], [-1.667, 6.0, 10.28], [-3.049, 12.198, 10.256], [-2.969, 3.038, 10.613], [-4.669, 9.358, 10.601], [-1.41, 9.45, 10.64], [-0.053, 3.044, 10.766], [-0.18, 4.334, 12.476], [-2.629, 5.596, 12.58], [-0.723, 9.875, 12.543], [0.004, 1.73, 12.535], [-2.684, 2.786, 12.574], [-0.339, 7.173, 12.534], [-5.18, 6.497, 12.575], [2.442, 3.334, 12.574], [2.056, 5.995, 12.598], [-3.007, 11.277, 12.601], [-2.869, 8.225, 12.639], [-4.357, 5.202, 14.658], [0.456, 5.771, 14.658], [2.85, 7.551, 14.647], [-1.803, 4.167, 14.658], [-6.815, 6.498, 14.703], [0.346, 8.631, 14.671], [0.732, 3.097, 14.692], [-4.466, 8.018, 14.693], [-1.912, 7.027, 14.733], [3.022, 4.783, 14.741], [-2.171, 9.764, 14.724], [-3.724, 9.524, 16.894], [3.751, 6.216, 16.883], [1.258, 7.308, 16.857], [-1.221, 8.442, 16.898], [-6.051, 7.878, 16.869], [-0.941, 2.862, 16.875], [-3.434, 3.952, 16.844], [-5.918, 5.08, 16.883], [1.381, 4.531, 16.877], [-1.102, 5.638, 16.883], [-3.568, 6.74, 16.874], [-2.979, 11.004, 19.052], [-0.078, 1.525, 19.061], [-2.554, 2.636, 19.057], [-0.476, 9.894, 19.059], [2.258, 3.192, 19.076], [-0.214, 4.302, 19.071], [-2.717, 5.411, 19.064], [-5.197, 6.542, 19.066], [2.144, 5.986, 19.046], [-0.339, 7.111, 19.052], [-2.854, 8.194, 19.07], [-6.81, 6.316, 21.248], [0.652, 2.961, 21.239], [-1.833, 4.097, 21.24], [-4.317, 5.225, 21.278], [3.021, 4.646, 21.246], [0.531, 5.781, 21.228], [-1.973, 6.863, 21.224], [-4.452, 7.997, 21.266], [2.858, 7.428, 21.254], [0.375, 8.566, 21.249], [-2.091, 9.666, 21.239]]}}], "notes_on_the_results": {"notes": ["the valence edge is the highest level on the k-mesh, without spin–orbit coupling, so the gap and the hole barrier may be a little over this method's converged values"]}, "run_times": ["structure search with the learned potential PET-MAD, 4 runs (228 to 237 atoms): 872 to 1,242 s each on 16 vCPUs (AMD EPYC, Intel Xeon).", "r²SCAN relaxation, 3 runs (228 to 237 atoms): 532 to 995 s each on 16 vCPUs (AMD EPYC, Intel Xeon).", "r²SCAN single point (228 atoms): 1,243 s on 16 vCPUs (AMD EPYC).", "r²SCAN single point, 2 runs (237 atoms): 284 to 340 s each on 60 vCPUs (AMD EPYC, Intel Xeon)."]}